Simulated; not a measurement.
{"formula": "Eu2Fe(BO3)2", "space_group": "C2/m", "property": "refractive index and optical absorption", "method": {"name": "r²SCAN+U by independent particles, moved to HSE06's gap, without excitons, local fields, phonons or spin–orbit coupling", "program": "dft", "known_error": "Our tests don't cover a spectrum that fails its checks."}, "notes": ["HSE06 can hold up moments and open a false gap in a compound that is really a metal, as many with one d electron or a mixed valence are.", "The remaining notes are on the crystal's structure and ground state.", "r²SCAN can make the volume of a compound of divalent Eu 5% too small.", "r²SCAN puts europium's filled 4f states too high, so the real gap may be much wider than r²SCAN's.", "r²SCAN+U can choose the wrong magnetic order, or give one to a crystal that really has none."], "caution": "Some of these results are doubtful; see the notes after them.", "values": {"refractive_index_at_589_nm": null, "onset_of_direct_absorption_at_1_per_μm_eV": null}, "structure": {"cell": {"a": 9.193, "b": 5.102, "c": 6.172, "beta": 118.97}, "sites": [["Eu", "4i", 0.2081, 0, 0.6897], ["Fe", "2a", 0, 0, 0], ["B", "4i", 0.4465, 0, 0.2408], ["O", "4i", 0.279, 0, 0.1569], ["O", "8j", 0.0346, 0.2674, 0.283]], "relaxed_in": "r²SCAN+U (U = 2.5 eV on Fe)", "starting_structure": "a calculated one from the Alexandria database"}, "ground_state": {"method": "r²SCAN+U", "program": "dft", "energy_above_hull_meV_per_atom": 73, "magnetic_order": "ferrimagnetic"}, "notes_on_the_results": {"notes": ["The unshifted direct gap is under 0.15 eV. The dipoles grow as one over that gap, and a shift doesn't shrink them, so the absorption near the edge can be far too high. So none of the figures in these notes is given as a value.", "Optical spectrum by independent particles, in the DFT code with r²SCAN+U, without excitons, local fields, phonons or spin–orbit coupling. Every transition is moved up by 1.71 eV, which makes the least direct gap 1.82 eV, as in HSE06. That is also its band gap, to within 0.02 eV.", "The transition across r²SCAN+U's least direct gap, at Γ, is forbidden or nearly so: its Kane energy 2|p|²/m is under 0.01 eV. No transition at that point up to 3.0 eV higher has a mean Kane energy of 1 eV.", "Averaged over polarisations, absorption reaches 1 per μm (10⁴ cm⁻¹) at 1.97 eV, which is 0.17 eV above the band gap of 1.81 eV, and 10 per μm at 2.31 eV. At 589 nm (2.10 eV) it is 6.3 per μm.", "Some polarisation reaches 1 per μm at 1.96 eV, and at 2.06 eV all of them do, a spread of 0.10 eV. The first polarisation lies at 25° from c and the last at 51° from a, 87° apart.", "Up to 9 eV, the mean ε₂, smoothed by 0.1 eV, has peaks of 3.6 at 2.7 eV, 1.0 at 3.7 eV and 0.98 at 5.6 eV.", "With the ions held, the mean permittivity is 4.18 in the static limit, for a long-wave index of 2.04 and a birefringence of 0.108. At 589 nm the mean refractive index is 2.46 (2.26 along b, 2.50 perpendicular to the ab plane and 2.61 along a), with a birefringence of 0.352. That photon's energy lies above the direct gap, so the index there is the real part of a complex one, and can change fast with the wavelength. The mean index rises by 0.0105 from 656 to 486 nm, for an Abbe number of 139.0, which doesn't count, since the crystal absorbs at or near those wavelengths.", "Sunlight (AM1.5G) offers 19.5 mA/cm² above the band gap of 1.81 eV, of which a film 500 nm thick on a mirror, with no reflection at its front, absorbs 15.9. With only the radiative loss of a perfect absorber with that gap, the film's efficiency would be 21.9%.", "The shift exceeds the gap that it corrects, so the strength of the absorption near the edge is uncertain. In a magnet one shift for all transitions is crude, and those within an ion's own shell, which colour many such crystals, are missing. r²SCAN+U misplaces the f levels of Eu, so the transitions from or to them are unreliable.", "The remaining notes are on the crystal's structure and ground state.", "The lowest calculated mixture of competing phases rests on the fitted energy of Fe, with which that metal's compounds are usually off by 0.1 eV for each of its atoms, and seldom by over 0.3. Alloys and other metal-rich compounds of Fe are left out in r²SCAN+U, and one of them might lower the mixture.", "Going by its formulas, the lowest mixture of competing phases holds more trivalent Eu than the crystal does. r²SCAN binds that ion too weakly, and so puts the crystal too low against that mixture."]}, "run_times": {"this_property": ["HSE06 single point with band energies (11 atoms, 60 k-points, bands at 4 k-points, spin-polarised): 96 s on 16 vCPUs (Intel Xeon).", "r²SCAN+U single point with independent-particle optics (11 atoms, 320 k-points, 160-point k-mesh for the optics, 110 bands, k·p interpolation between the k-points, spin-polarised): 21 s on 16 vCPUs (AMD EPYC).", "r²SCAN+U single point with independent-particle optics (11 atoms, 320 k-points, 1 k-point for the optics, 43 empty bands, spin-polarised): 57 s on 16 vCPUs (Intel Xeon).", "Together these used 46 vCPU-minutes."]}}